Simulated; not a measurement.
{"formula": "Mn3(PO4)2", "space_group": "P-1", "property": "relaxed structure and formation energy", "method": {"name": "r²SCAN+U (U = 1.7 eV on Mn)", "program": "dft", "known_error": "On oxides and halides with a U in our tests, it missed measured formation enthalpies by 0.03 eV per atom and volumes by 1% on average. Its competing phases and elements may have used any of our builds. Put on one zero, their energies agreed within 0.13 meV per atom in nine of ten, but about one magnetic run in fifty ended in another state."}, "notes": ["The hull is built from a list of measured and predicted phases of these elements, in the same method. Most of those were relaxed by a learned potential and then loosely by DFT, which in a few left the potential's cell as it was.", "The energies of the metals with a U, and of O₂, F₂ and Cl₂, each have a shift that is fitted to measured formation enthalpies.", "A label such as Mn1 counts that element's sites, in the structure's order.", "The formation energy is relative to Mn's fitted energy, black P (measured enthalpies usually start from red P or else from white P, which lies higher) and O₂'s fitted energy.", "Its gap is called direct or indirect in the zone of the magnetic cell, which is twice as large as the crystal's primitive cell and folds its bands.", "In our tests on oxides of divalent Mn or Ni, the gap in r²SCAN with a U was mostly too narrow, by up to 1.8 eV.", "r²SCAN+U can choose the wrong magnetic order, or give one to a crystal that really has none."], "caution": "Some of these results are doubtful; see the notes after them.", "values": {"formation_energy_eV_per_atom": -2.414, "energy_above_hull_meV_per_atom": 17, "band_gap_eV": 3.56, "gap_is_direct": false, "least_direct_gap_eV": 3.62, "density_g_per_cm3": 3.74, "volume_Å3_per_atom": 12.11, "magnetic_order": "antiferromagnetic", "kind_of_order_is_decided_in_this_method": false, "net_moment_μB_per_formula_unit": 0.0, "dimensions_of_bonding": 3, "is_polar": false, "nearest_neighbours_Å": {"P–O": 1.53, "Mn–O": 2.08}, "neighbours": {"Mn1": "6 O (2 at 2.08, 2 at 2.14 and 2 at 2.87 Å) [MnO₄ square; 2 more O at 3.20 Å]", "Mn2": "5 O at 2.11 to 2.17 Å [distorted MnO₅ trigonal bipyramid]", "P": "4 O (1 at 1.53 and 3 at 1.55 Å)", "O1": "1 P at 1.53 Å and 2 Mn at 2.11 and 2.87 Å", "O2, O3 and O4": "1 P at 1.55 Å and 2 Mn at 2.08 to 2.17 Å"}, "shortest_distances_of_other_pairs_Å": {"Mn–P": 3.1, "Mn–Mn": 3.27}, "lowest_mixture_of_other_formulas": [{"formula": "Mn4O(PO4)2", "space_group": "P2_1/c", "share_of_atoms": 0.577, "formation_energy_eV_per_atom": -2.37, "structure_is_from": "the Materials Project"}, {"formula": "Mn2P2O7", "space_group": "C2/m", "share_of_atoms": 0.423, "formation_energy_eV_per_atom": -2.459}], "energy_above_that_mixture_meV_per_atom": -7}, "measured": ["Measured on Mn3(PO4)2 (phase not stated): density 3.798 g/cm³ (X-ray cell).", "Measured on Mn3(PO4)2 (amorphous): formation enthalpy -737.5 kcal/mol, or -2.46 eV/atom (amorphous or colloidal precipitate).", "Measured on Mn3(PO4)2 (phase not stated): formation enthalpy -3116.7 kJ/mol (298 K).", "Measured on Mn3(PO4)2 (phase not stated): formation enthalpy -3116.7 kJ/mol, or -2.4848 eV/atom (298 K).", "Measured on Mn3P2O8 (P21/c): volume 12.00 Å³/atom (diffraction)."], "structure": {"cell": {"a": 5.089, "b": 5.285, "c": 6.606, "alpha": 74.77, "beta": 86.2, "gamma": 66.81}, "sites": [["Mn", "1a", 0, 0, 0], ["Mn", "2i", 0.2877, 0.248, 0.3094], ["P", "2i", 0.3573, 0.3681, 0.7809], ["O", "2i", 0.1517, 0.6767, 0.6917], ["O", "2i", 0.2477, 0.2356, 0.9889], ["O", "2i", 0.3416, 0.6393, 0.1813], ["O", "2i", 0.3821, 0.179, 0.6312]], "relaxed_in": "r²SCAN+U (U = 1.7 eV on Mn)", "before_relaxation": {"source": "a calculated one from the Open Quantum Materials Database", "space_group": "P-1", "cell": {"a": 5.04, "b": 5.346, "c": 6.482, "alpha": 70.27, "beta": 83.96, "gamma": 68.17}, "sites": [["Mn", "1a", 0, 0, 0], ["Mn", "2i", 0.2702, 0.2455, 0.3212], ["P", "2i", 0.3613, 0.3636, 0.7746], ["O", "2i", 0.1702, 0.6702, 0.6518], ["O", "2i", 0.2318, 0.248, 0.9985], ["O", "2i", 0.3367, 0.642, 0.1873], ["O", "2i", 0.3786, 0.155, 0.6491]]}}, "notes_on_the_results": {"notes": ["DFT reaches this structure both by itself and after a learned potential has taken the relaxation's first steps. No distortion of lower symmetry was looked for, except any that an order of spins or orbitals brings, so the crystal may be unstable against one.", "Through its 6 O, Mn1 shares edges with 2 Mn, and corners with 2 Mn (Mn–O–Mn 120°) and 6 P. Through its 5 O, Mn2 shares edges with 2 Mn, and corners with 1 Mn (Mn–O–Mn 120°) and 5 P. Through its 4 O, P shares corners with 8 Mn.", "The crystal lies 17 meV per atom above another structure of this formula, a measured one (COD 1535059) in space group P2_1/c. That structure has a formation energy of −2.431 eV per atom and 12.1 Å³ per atom, and is listed with 26 atoms in its primitive cell. On its own mesh of k-points, that structure's gap is 3.5 eV in r²SCAN+U (a full calculation may find another magnetic order, and a gap that differs by about 1 eV).", "The magnetic order is undecided, since the lowest states are too close to rank with confidence.", "The gap depends on the order: in r²SCAN+U and on the same k-points, another state, with a net moment of 5.0 μB per formula unit, has a gap that is 0.44 eV narrower.", "Occupations of the d shells' natural orbitals, out of 1 for each spin, with U = 1.7 eV on Mn: Mn1, majority 1.00 × 3, 0.99, 0.98 and minority 0.11, 0.04, 0.03, 0.02 × 2; Mn2, majority 1.00 × 2, 0.99 × 3 and minority 0.09, 0.06, 0.04, 0.03, 0.02."]}, "run_times": {"relaxation_and_ground_state": ["The learned potential PET-OMat, first guess at the structure, which DFT may not use (13 atoms): 8 s on 4 vCPUs (AMD EPYC).", "r²SCAN+U single point, 8 runs (13 atoms, spin-polarised): from 8 s (60 k-points, light settings) to 41 s (75 k-points) on 4 vCPUs, summing to 2.0 min.", "r²SCAN+U single point, 19 runs (spin-polarised): from 5 s (26 atoms, 36 k-points, light settings) to 46 s (13 atoms, 320 k-points) on 16 vCPUs, summing to 4.7 min.", "r²SCAN+U relaxation, 5 runs (spin-polarised): from 13 s (13 atoms, 48 k-points, 6 steps) to 73 s (26 atoms, 160 k-points, 6 steps) on 16 vCPUs (Intel Xeon), summing to 3.0 min.", "r²SCAN+U single point with band energies, 2 runs (26 atoms, 160 k-points, spin-polarised): 46 s (bands at 14 k-points) and 80 s (bands at 130 k-points) on 16 vCPUs (Intel Xeon).", "Together these used 2.7 vCPU-hours."]}}